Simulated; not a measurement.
{"material": "Mo₀.₅W₀.₅S₂ on WTe₂", "family": "stacked monolayers of transition-metal dichalcogenides", "design": {"first": "WTe2", "second": "Mo0.5W0.5S2"}, "what": "The band offsets of one monolayer on another. The barrier for an electron is the second sheet's conduction edge less the first's, and for a hole the first's valence edge less the second's. Where a sheet's two faces are of different elements, the one named last faces the other sheet. A polar sheet's free structure may be given either way up. No sheet's stability was tested. Structures are Cartesian, in Å.", "method": "Each free sheet is relaxed in r²SCAN+rVV10 within its structure type, after a rough relaxation in PBEsol. Its band edges against the vacuum are HSE06's, with r²SCAN's shift by spin–orbit coupling. A slightly strained common cell, relaxed in r²SCAN+rVV10, adds the dipole that joining makes. It stands for a twisted or incommensurate stack, on which the spacing and binding depend. The sheets' mixing of states and screening of each other are left out, as are excitons, and an alloy is one ordered cell. All is in VASP, without spin polarisation.", "check_against_measurements": {"summary": "Five measured barriers for electrons, all between dichalcogenides of Mo, W or Pt, were missed by 0.07 eV on average, and the difference between two that share a sheet by 0.13 eV, against 0.29 for predicting no change. Three are differences of excitons' energies that neglect their binding, so are probably too small (Baranowski 2017, Catanzaro 2023, Zhao 2024), one is converted from a valence offset (Li 2021, with Goryca 2019's gaps), and the only one from tunnelling spectra was missed by 0.26 eV (Zhang 2025). No polar sheet, no sheet of Zr, Hf or Pd, and no gap or binding energy was checked.", "properties": {"barrier for electrons": {"bar": "missed, with only five measured junctions and four independent changes, where it asks for six of each (their error in a change was 0.13 eV, against 0.29 for predicting none)", "least_change_taken_as_resolved": "0.3 eV"}}, "failed": {"barrier for holes": "an error in a change of 1.12 eV, against a bar of 0.35 and 1.07 for predicting no change, mostly through three doubtful measurements among nine"}}, "warnings": ["This is the prismatic form of WTe₂. The monolayer that is grown has the distorted 1T′ structure instead, with a far smaller gap (Tang et al., arXiv:1703.03151)."], "first": {"name": "WTe2", "formula": "WTe2", "structure_type": "trigonal prisms, like MoS₂", "edges_against_the_facing_vacuum_eV": {"r2SCAN": {"valence": -4.834, "conduction": -3.668}, "HSE06": {"valence": -4.999, "conduction": -3.532}, "HSE06_with_spin_orbit_shift": {"valence": -4.718, "conduction": -3.578}}, "edges_in_this_cell's_zone": ["K", "K"], "gap_eV": 1.139, "least_direct_gap_eV": 1.139, "vacuum_rise_from_far_to_facing_side_eV": -0.0, "before_relaxing": {"symbols": ["Te", "W", "Te"], "cell": [[3.6025, 0.0, 0.0], [-1.80125, 3.119857, 0.0], [0.0, 0.0, 17.598054]], "positions": [[-0.0, 2.079904, 7.0], [0.0, 0.0, 8.799027], [-0.0, 2.079904, 10.598054]]}, "relaxed": {"symbols": ["Te", "W", "Te"], "cell": [[3.541878, 0.0, 0.0], [-1.770939, 3.067357, 0.0], [0.0, 0.0, 17.598324]], "positions": [[-0.0, 2.044904, 7.0], [-0.0, 0.0, 8.799162], [-0.0, 2.044904, 10.598324]]}}, "second": {"name": "Mo0.5W0.5S2", "formula": "MoWS4", "structure_type": "trigonal prisms, with the metals ordered in a 2×2 cell", "edges_against_the_facing_vacuum_eV": {"r2SCAN": {"valence": -6.015, "conduction": -4.175}, "HSE06": {"valence": -6.237, "conduction": -4.026}, "HSE06_with_spin_orbit_shift": {"valence": -6.098, "conduction": -4.047}}, "edges_in_this_cell's_zone": ["K", "K"], "gap_eV": 2.051, "least_direct_gap_eV": 2.051, "vacuum_rise_from_far_to_facing_side_eV": 0.0, "before_relaxing": {"symbols": ["S", "Mo", "S", "S", "Mo", "S", "S", "W", "S", "S", "W", "S"], "cell": [[6.3142, 0.0, 0.0], [-3.1571, 5.468258, 0.0], [0.0, 0.0, 17.153204]], "positions": [[-0.0, 1.822753, 7.0], [0.0, 0.0, 8.576602], [-0.0, 1.822753, 10.153204], [-1.57855, 4.556881, 7.0], [-1.57855, 2.734129, 8.576602], [-1.57855, 4.556881, 10.153204], [3.1571, 1.822753, 7.0], [3.1571, 0.0, 8.576602], [3.1571, 1.822753, 10.153204], [1.57855, 4.556881, 7.0], [1.57855, 2.734129, 8.576602], [1.57855, 4.556881, 10.153204]]}, "relaxed": {"symbols": ["S", "Mo", "S", "S", "Mo", "S", "S", "W", "S", "S", "W", "S"], "cell": [[6.349885, 0.000298, 0.0], [-3.174685, 5.498715, 0.0], [0.0, 0.0, 17.119215]], "positions": [[0.002468, 1.83433, 7.0], [0.004849, 0.0028, 8.559608], [0.002468, 1.83433, 10.119215], [-1.584874, 4.583688, 7.0], [-1.582493, 2.752157, 8.559608], [-1.584874, 4.583688, 10.119215], [3.172849, 1.831845, 7.001734], [-0.004997, 5.49583, 8.559608], [3.172849, 1.831845, 10.117481], [1.585507, 4.581203, 7.001734], [1.582345, 2.746472, 8.559608], [1.585507, 4.581203, 10.117481]]}}, "alignment": "type II, with electrons in Mo₀.₅W₀.₅S₂ and holes in WTe₂, 0.77 eV apart", "barriers_from_first_into_second_eV": {"electron": -0.365, "hole": 1.277}, "stack": {"principal_strains": [[-0.0027, -0.0028], [0.0028, 0.0028]], "spacing_A": 3.64, "rigid_binding_meV_per_A2": 17.7, "rise_of_second_sheet_by_the_dipole_eV": 0.103, "before_relaxing": {"symbols": ["Te", "W", "Te", "Te", "W", "Te", "Te", "W", "Te", "Te", "W", "Te", "Te", "W", "Te", "Te", "W", "Te", "Te", "W", "Te", "Te", "W", "Te", "Te", "W", "Te", "Te", "W", "Te", "Te", "W", "Te", "Te", "W", "Te", "Te", "W", "Te", "S", "Mo", "S", "S", "Mo", "S", "S", "W", "S", "S", "W", "S", "S", "Mo", "S", "S", "Mo", "S", "S", "W", "S", "S", "W", "S", "S", "Mo", "S", "S", "Mo", "S", "S", "W", "S", "S", "W", "S", "S", "Mo", "S", "S", "Mo", "S", "S", "W", "S", "S", "W", "S"], "cell": [[12.735146, 0.0, 0.0], [6.368086, 11.028663, 0.0], [0.0, 0.0, 24.209539]], "positions": [[11.266113, 8.766374, 7.0], [9.79674, 10.180304, 8.799162], [11.266113, 8.766374, 10.598324], [14.694767, 7.918015, 7.0], [13.225393, 9.331946, 8.799162], [14.694767, 7.918015, 10.598324], [5.388275, 7.069656, 7.0], [16.654047, 8.483587, 8.799162], [5.388275, 7.069656, 10.598324], [8.816928, 6.221298, 7.0], [7.347555, 7.635228, 8.799162], [8.816928, 6.221298, 10.598324], [12.245582, 5.372939, 7.0], [10.776208, 6.78687, 8.799162], [12.245582, 5.372939, 10.598324], [2.93909, 4.52458, 7.0], [14.204862, 5.938511, 8.799162], [2.93909, 4.52458, 10.598324], [6.367744, 3.676221, 7.0], [4.89837, 5.090152, 8.799162], [6.367744, 3.676221, 10.598324], [9.796397, 2.827863, 7.0], [8.327024, 4.241793, 8.799162], [9.796397, 2.827863, 10.598324], [13.225051, 1.979504, 7.0], [11.755677, 3.393435, 8.799162], [13.225051, 1.979504, 10.598324], [3.918559, 1.131145, 7.0], [2.449185, 2.545076, 8.799162], [3.918559, 1.131145, 10.598324], [7.347212, 0.282787, 7.0], [5.877839, 1.696717, 8.799162], [7.347212, 0.282787, 10.598324], [17.143952, 10.463091, 7.0], [9.306492, 0.848359, 8.799162], [17.143952, 10.463091, 10.598324], [7.83746, 9.614732, 7.0], [0.0, 0.0, 8.799162], [7.83746, 9.614732, 10.598324], [9.859142, 3.844842, 17.209539], [9.856754, 5.681524, 15.649931], [9.859142, 3.844842, 14.090324], [11.450906, 1.087676, 17.209539], [11.448518, 2.924359, 15.649931], [11.450906, 1.087676, 14.090324], [6.679929, 3.847483, 17.207805], [9.866629, 0.173042, 15.649931], [6.679929, 3.847483, 14.092058], [8.271694, 1.090317, 17.207805], [8.274864, 2.930209, 15.649931], [8.271694, 1.090317, 14.092058], [3.491569, 3.844842, 17.209539], [16.224327, 5.681524, 15.649931], [3.491569, 3.844842, 14.090324], [5.083333, 1.087676, 17.209539], [5.080945, 2.924359, 15.649931], [5.083333, 1.087676, 14.090324], [13.047502, 3.847483, 17.207805], [3.499056, 0.173042, 15.649931], [13.047502, 3.847483, 14.092058], [1.904121, 1.090317, 17.207805], [1.907291, 2.930209, 15.649931], [1.904121, 1.090317, 14.092058], [13.043185, 9.359173, 17.209539], [13.040797, 11.195855, 15.649931], [13.043185, 9.359173, 14.090324], [14.634949, 6.602007, 17.209539], [14.632561, 8.43869, 15.649931], [14.634949, 6.602007, 14.090324], [9.863972, 9.361815, 17.207805], [13.050672, 5.687374, 15.649931], [9.863972, 9.361815, 14.092058], [11.455737, 6.604648, 17.207805], [11.458907, 8.44454, 15.649931], [11.455737, 6.604648, 14.092058], [6.675612, 9.359173, 17.209539], [19.40837, 11.195855, 15.649931], [6.675612, 9.359173, 14.090324], [8.267376, 6.602007, 17.209539], [8.264988, 8.43869, 15.649931], [8.267376, 6.602007, 14.090324], [16.231545, 9.361815, 17.207805], [6.683099, 5.687374, 15.649931], [16.231545, 9.361815, 14.092058], [5.088164, 6.604648, 17.207805], [5.091334, 8.44454, 15.649931], [5.088164, 6.604648, 14.092058]]}, "relaxed": {"symbols": ["Te", "W", "Te", "Te", "W", "Te", "Te", "W", "Te", "Te", "W", "Te", "Te", "W", "Te", "Te", "W", "Te", "Te", "W", "Te", "Te", "W", "Te", "Te", "W", "Te", "Te", "W", "Te", "Te", "W", "Te", "Te", "W", "Te", "Te", "W", "Te", "S", "Mo", "S", "S", "Mo", "S", "S", "W", "S", "S", "W", "S", "S", "Mo", "S", "S", "Mo", "S", "S", "W", "S", "S", "W", "S", "S", "Mo", "S", "S", "Mo", "S", "S", "W", "S", "S", "W", "S", "S", "Mo", "S", "S", "Mo", "S", "S", "W", "S", "S", "W", "S"], "cell": [[12.735146, 0.0, 0.0], [6.368086, 11.028663, 0.0], [0.0, 0.0, 24.359782]], "positions": [[11.265958, 8.76625, 7.000534], [9.796301, 10.179369, 8.802888], [11.267556, 8.76562, 10.60887], [14.69476, 7.917847, 7.000521], [13.225168, 9.332136, 8.802604], [14.694108, 7.920201, 10.60805], [5.388159, 7.069604, 7.0], [16.653674, 8.485207, 8.80265], [5.389669, 7.072137, 10.602868], [8.816806, 6.221193, 7.000427], [7.34757, 7.635822, 8.802378], [8.819847, 6.219551, 10.603395], [12.245457, 5.372717, 7.000531], [10.777015, 6.786421, 8.802609], [12.246107, 5.373166, 10.60785], [2.938946, 4.524423, 7.000529], [14.204767, 5.93911, 8.8028], [2.93671, 4.527457, 10.60483], [6.367614, 3.676145, 7.000516], [4.897554, 5.09119, 8.8022], [6.365642, 3.674776, 10.601104], [9.796407, 2.827789, 7.000196], [8.327916, 4.240771, 8.802312], [9.795747, 2.824687, 10.606015], [13.224843, 1.97924, 7.00057], [11.756461, 3.3928, 8.803418], [13.224477, 1.979856, 10.607997], [3.918354, 1.131003, 7.000208], [2.448541, 2.544129, 8.803205], [3.91665, 1.130669, 10.60711], [7.347193, 0.282683, 7.000572], [5.876235, 1.695206, 8.802481], [7.344808, 0.280533, 10.607227], [17.144091, 10.462991, 7.000528], [9.306579, 0.848189, 8.803108], [17.144062, 10.463198, 10.607796], [7.837251, 9.614761, 7.00046], [6.3e-05, 3.6e-05, 8.804565], [7.84041, 9.614763, 10.606685], [9.859299, 3.844923, 17.359285], [9.8559, 5.682477, 15.803011], [9.85877, 3.848224, 14.246339], [11.450315, 1.087527, 17.358844], [11.448355, 2.924367, 15.801073], [11.450355, 1.087999, 14.241885], [6.680472, 3.847132, 17.358289], [9.867737, 0.172745, 15.801184], [6.681983, 3.84893, 14.253274], [8.272373, 1.090759, 17.357108], [8.27623, 2.930976, 15.803693], [8.274105, 1.092018, 14.247314], [3.491527, 3.844721, 17.359454], [3.48825, 5.680148, 15.803662], [3.493661, 3.842577, 14.247203], [5.082808, 1.087586, 17.359186], [5.081569, 2.923704, 15.803772], [5.086846, 1.087453, 14.243882], [13.047885, 3.84707, 17.356989], [3.500117, 0.173419, 15.801159], [13.047884, 3.848179, 14.244366], [1.904519, 1.090825, 17.356862], [1.907608, 2.930196, 15.801665], [1.90586, 1.09044, 14.245915], [13.043269, 9.35921, 17.358482], [6.673491, 0.167035, 15.801709], [13.0436, 9.358779, 14.240013], [14.634163, 6.601706, 17.358938], [14.632117, 8.437686, 15.800974], [14.634068, 6.599548, 14.242509], [9.864375, 9.361686, 17.356937], [13.050583, 5.687143, 15.801134], [9.863772, 9.363293, 14.244047], [11.455995, 6.605192, 17.356776], [11.459073, 8.445598, 15.801109], [11.454626, 6.607247, 14.245555], [6.675546, 9.359385, 17.359128], [0.304565, 0.167212, 15.801152], [6.673093, 9.35816, 14.244831], [8.266693, 6.602031, 17.359782], [8.263989, 8.439509, 15.802573], [8.264616, 6.60426, 14.248609], [16.232026, 9.36145, 17.357029], [6.68348, 5.687694, 15.80511], [16.230489, 9.359964, 14.244633], [5.088481, 6.605096, 17.357954], [5.090924, 8.444526, 15.802842], [5.086837, 6.602637, 14.253006]]}}, "run_times": ["r²SCAN+rVV10 relaxation of a free sheet in VASP, on 9×9 k-points (3 atoms): 290 s on 16 vCPUs (Intel Xeon).", "r²SCAN and HSE06 bands of a free sheet in VASP, on 18×18 k-points (3 atoms): 364 s on 16 vCPUs (AMD EPYC).", "r²SCAN bands of a free sheet with spin–orbit coupling in VASP, on 36×36 k-points (3 atoms): 452 s on 16 vCPUs (AMD EPYC).", "r²SCAN+rVV10 relaxation of a free sheet in VASP, on 5×5 k-points (12 atoms): 887 s on 16 vCPUs (AMD EPYC).", "r²SCAN and HSE06 bands of a free sheet in VASP, on 6×6 k-points (12 atoms): 373 s on 60 vCPUs (Intel Xeon).", "r²SCAN bands of a free sheet with spin–orbit coupling in VASP, on 6×6 k-points (12 atoms): 262 s on 60 vCPUs (Intel Xeon).", "r²SCAN+rVV10 search for the stack's spacing in VASP, on 2×2 k-points (87 atoms): 1,831 s on 60 vCPUs (Intel Xeon).", "r²SCAN+rVV10 relaxation of the stack in VASP, on 2×2 k-points (87 atoms): 1,197 s on 60 vCPUs (Intel Xeon).", "r²SCAN+rVV10 energy and dipole of the stack in VASP, on 2×2 k-points (87 atoms): 787 s on 60 vCPUs (Intel Xeon).", "r²SCAN+rVV10 energy and dipole of the stack's lower sheet in VASP, on 2×2 k-points (39 atoms): 354 s on 60 vCPUs (Intel Xeon).", "r²SCAN+rVV10 energy and dipole of the stack's upper sheet in VASP, on 2×2 k-points (48 atoms): 473 s on 60 vCPUs (Intel Xeon)."]}